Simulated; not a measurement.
{"formula": "BiFeSbO6", "space_group": "P-3", "property": "lattice thermal conductivity", "of": {"temperature_K": 300}, "method": {"name": "the phonons' Boltzmann equation with three-phonon, four-phonon and isotope scattering but none by spins, and wave-like tunnelling between branches, on forces from r²SCAN+U", "program": "The DFT code, phono3py 4.13 and FourPhonon 1.3, with our own scripts for the force constants", "known_error": "In our test of r²SCAN near 300 K on 44 crystals that are bonded in three dimensions, it lay typically 13% above single crystals' measured values and 50% above polycrystals', and one in ten was off by a factor of 2. None of those was a metal or a magnet, or held hydrogen."}, "notes": ["The crystal is taken as perfectly ordered, and any mixing of its elements on one kind of site, as in a solid solution, would usually lower the conductivity, and greatly if their masses differ widely.", "The conductivity is a mean over directions, for the perfect lattice as it is at 0 K, whether or not that survives to this temperature.", "The forces are those of the antiferromagnetic state that was calculated, at 0 K. Heat that the spins carry is left out, and so is their scattering of phonons. That scattering would lower the lattice's part, above all where the spins are disordered. In our test at 300 K, MnF₂, MnO and MnTe, and NiO and Fe₂O₃ with a U, came out at 0.7 to 1.4 times their measured conductivities, but Cr₂O₃ at 3.4 times.", "The strongest bonds set the cubic forces' share, which says little of a loosely held atom.", "The carriers' medians are weighted by the heat that each mode carries, and that of the free path needn't be the product of the other two. These medians follow whichever modes still carry the heat, so more scattering can raise them.", "Branches are counted from the lowest at each wavevector.", "The phonons' mesh has 405 wavevectors, and a listed mode's share of the heat is that of all its equivalent wavevectors together. The modes nearest Γ also stand for the longer waves that the mesh misses, so their shares, and those of the lowest frequencies, depend on the mesh.", "Tunnelling between branches is in the conductivity, and is left out of the shares of the heat and of the medians.", "An element's sites are numbered in the order in which the structure lists them.", "The heat capacity and the diffusivity too are the vibrations' alone.", "Wavevectors q are in the reciprocal axes of the conventional cell.", "The vibrations are calculated without spin–orbit coupling, which can shift them with such heavy atoms.", "The remaining notes are on the crystal's structure and ground state.", "In our tests on oxides, the gap in r²SCAN with a U missed measured ones by 0.5 eV on average, and was about as often too wide as too narrow.", "r²SCAN+U can choose the wrong magnetic order, or give one to a crystal that really has none."], "caution": "Some of these results are doubtful; see the notes after them.", "structure": {"cell": {"a": 5.235, "c": 9.468}, "sites": [["Bi", "1a", 0, 0, 0], ["Bi", "1b", 0, 0, 0.5], ["Fe", "2d", "1/3", "2/3", 0.2473], ["Sb", "2d", "1/3", "2/3", 0.7577], ["O", "6g", 0.0029, 0.3696, 0.6465], ["O", "6g", 0.0058, 0.6591, 0.8735]], "relaxed_in": "r²SCAN+U (U = 2.5 eV on Fe)", "starting_structure": "a calculated one from the Alexandria database"}, "values": {"conductivity_W_per_m_K": 5.7, "conductivity_by_axis_W_per_m_K": {"a": 6.1, "b": 6.1, "c": 4.9}, "isotopically_pure_conductivity_W_per_m_K": 5.7, "conductivity_in_100_nm_grains_W_per_m_K": 3.5, "conductivity_by_axis_within_one_100_nm_grain_W_per_m_K": {"a": 3.7, "b": 3.7, "c": 3.1}, "frequency_below_which_heat_is_carried_in_100_nm_grains_cm-1": {"50%": 64, "90%": 234}, "percent_of_heat_by_the_lowest_three_branches_in_100_nm_grains": 58, "lattice_thermal_diffusivity_mm2_per_s": 2.2, "isochoric_heat_capacity_MJ_per_m3_K": 2.57, "heat_carriers": {"median_free_path_nm": 68, "median_speed_km_per_s": 2.8, "median_lifetime_ps": 21, "percent_of_heat_capacity_that_carries_half_the_heat": 0.51}, "frequency_below_which_heat_is_carried_cm-1": {"50%": 50, "90%": 174}, "percent_of_heat_by_frequency_cm-1": {"0 to 50": 49, "50 to 100": 32, "100 to 150": 7, "150 to 200": 4, "200 to 250": 3, "250 to 300": 2, "over 300": 4}, "percent_of_heat_by_branch": {"1": 32, "2": 19, "3": 23, "4": 4, "5": 4, "6": 2, "7 to 54": 17}, "modes_that_carry_the_most_heat": [{"branch": 3, "at": "q = (1/9, 0, 0)", "equivalent_wavevectors": 6, "frequency_cm-1": 49, "speed_km_per_s": 5.5, "lifetime_ps": 33, "percent_of_heat": 9.6}, {"branch": 1, "at": "q = (0, 1/9, 1/5)", "equivalent_wavevectors": 6, "frequency_cm-1": 31, "speed_km_per_s": 2.9, "lifetime_ps": 83, "percent_of_heat": 5.5}, {"branch": 1, "at": "q = (1/9, 0, 0)", "equivalent_wavevectors": 6, "frequency_cm-1": 24, "speed_km_per_s": 2.9, "lifetime_ps": 68, "percent_of_heat": 5.2}, {"branch": 1, "at": "q = (1/9, 0, 1/5)", "equivalent_wavevectors": 6, "frequency_cm-1": 30, "speed_km_per_s": 2.8, "lifetime_ps": 81, "percent_of_heat": 5.1}, {"branch": 3, "at": "q = (0, 0, 1/5)", "equivalent_wavevectors": 2, "frequency_cm-1": 36, "speed_km_per_s": 5.0, "lifetime_ps": 53, "percent_of_heat": 3.8}, {"branch": 3, "at": "q = (1/9, 0, 1/5)", "equivalent_wavevectors": 6, "frequency_cm-1": 62, "speed_km_per_s": 4.8, "lifetime_ps": 16, "percent_of_heat": 2.9}, {"branch": 2, "at": "q = (1/9, 0, 0)", "equivalent_wavevectors": 6, "frequency_cm-1": 30, "speed_km_per_s": 3.5, "lifetime_ps": 24, "percent_of_heat": 2.8}, {"branch": 2, "at": "q = (1/9, 0, 1/5)", "equivalent_wavevectors": 6, "frequency_cm-1": 34, "speed_km_per_s": 3.3, "lifetime_ps": 31, "percent_of_heat": 2.7}], "heat_capacity_weighted_anharmonic_linewidth_percent_of_frequency": 1.5, "cubic_forces_at_classical_thermal_displacements_percent_of_harmonic": 15, "four_phonon_percent_of_heat_carrying_phonons_scattering": 5, "tunnelling_percent_of_conductivity": 5}, "ground_state": {"method": "r²SCAN+U", "program": "dft", "energy_above_hull_meV_per_atom": 55, "magnetic_order": "antiferromagnetic"}, "notes_on_the_results": {"notes": ["The force constants were fitted to the forces in 40 randomly displaced supercells, without the long-range forces of Born charges, which couldn't be calculated.", "The conductivity would be 6% higher without four-phonon scattering, and 1% lower in the relaxation-time approximation.", "Our own correction for the longest sound waves, which phono3py's mesh samples poorly, gives 17% of the conductivity.", "The grains' walls are taken to scatter every phonon. The conductivity in grains includes 0.31 W/(m K) of tunnelling, which was calculated again with the walls' scattering added to the modes' widths. The values by axis within one grain include tunnelling.", "Tunnelling isn't calculated again for the mean values without four-phonon scattering and with one isotope of each element, but is held at 0.31 W/(m K).", "By the fitted force constants, the lowest optical mode at Γ is 86 cm⁻¹, moving the atoms mostly perpendicular to c, with 91% of its kinetic energy on Bi (74% on Bi2 and 17% on Bi1); and the lowest mode of the waves that double the cell, at A, is 55 cm⁻¹, moving the atoms mostly perpendicular to c, with 40% of its kinetic energy on Bi (40% on Bi1), 27% on Sb, 21% on O (13% on O2) and 12% on Fe. A mode can be low because its atoms are heavy, so these shares needn't show which atom is held most loosely.", "A separate calculation of its harmonic spectrum, by frozen waves, found no imaginary mode at its own wavevectors.", "The remaining notes are on the crystal's structure and ground state.", "The crystal's relaxation began in space group P-31c with 18 atoms in the primitive cell, and didn't keep that symmetry.", "Against the structure on which the magnetic orders were first compared, the lowest one's relaxation shifts atoms by up to 0.13 Å."]}, "run_times": {"this_property": ["Drawing of randomly displaced supercells: 3 s on 4 vCPUs (Intel Xeon).", "r²SCAN+U single point, 44 runs (spin-polarised): from 41 s (108 atoms, 4 k-points) to 11 min (180 atoms, 12 k-points) on 16 vCPUs, summing to 98 min.", "PBEsol+U single point, 2 runs (36 atoms, 36 k-points, spin-polarised): 57 to 80 s each on 4 vCPUs (Intel Xeon).", "PBEsol+U single point, 2 runs (spin-polarised): 38 s (18 atoms, 500 k-points) and 94 s (36 atoms, 300 k-points) on 16 vCPUs (Intel Xeon).", "PBEsol+U search for the lowest filling of the orbitals (36 atoms, 9 k-points, spin-polarised, light settings): 44 s on 4 vCPUs (Intel Xeon).", "PBEsol+U relaxation, 2 runs (36 atoms, spin-polarised): 61 s (98 k-points, 6 steps) and 1.8 min (48 k-points, 12 steps) on 16 vCPUs (Intel Xeon).", "PBEsol+U single point with band energies, 4 runs (18 atoms, 500 k-points, spin-polarised): from 21 s (bands at 21 k-points) to 2.4 min (bands at 441 k-points) on 16 vCPUs (Intel Xeon), summing to 4.3 min.", "phono3py and FourPhonon, phonon Boltzmann transport with three-phonon scattering and randomly sampled four-phonon processes, after a fit of force constants to given forces (18 atoms, 405 three-phonon q-points): 2.5 min on 16 vCPUs (Intel Xeon).", "Together these used 30 vCPU-hours."]}}